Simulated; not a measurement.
{"formula": "CuCl", "space_group": "F-43m", "property": "the elastic constants, and the bulk, shear and Young's moduli", "method": {"name": "small strains, starting from the crystal as relaxed in rVV10", "program": "VASP 6.6.1", "run_in": "rVV10", "as_run": ["VASP strained the relaxed crystal, in rVV10."], "in_general": "The cell is strained slightly along each independent direction, its atoms are relaxed, and the elastic constants are read from the stresses, in the ground state's own method and magnetic order. The moduli are Hill's means for a dense polycrystal at 0 K. They say how a perfect crystal gives at first, and nothing of when it yields or breaks. Our DFT code, VASP or ABINIT gives the forces and stresses, and our own scripts fit the constants to them. Outside our DFT code they also relax the atoms, and they correct VASP's stress for its cutoff."}, "notes": ["VASP strained the relaxed crystal, in rVV10."], "structure": {"cell": {"a": 5.433}, "sites": [["Cu", "4a", 0, 0, 0], ["Cl", "4c", 0.25, 0.25, 0.25]], "relaxed_in": "rVV10", "starting_structure": "a measured one from the Crystallography Open Database"}, "values": {"bulk_modulus_in_GPa": 53, "shear_modulus_in_GPa": 7, "Young's_modulus_in_GPa": 20}, "notes_on_the_results": {"notes": ["Elastic constants in GPa (atoms relaxed under strains of about 1%): C₁₁ = 58.6, C₁₂ = 49.8, C₄₄ = 9.8.", "A polycrystal, by Hill's mean: bulk modulus 52.7 GPa, shear modulus 7.1 GPa, Young's modulus 20.4 GPa, Poisson's ratio 0.44."]}, "run_times": {"this_calculation": ["The learned potential PET-OMat, finite-difference Hessian to precondition DFT's relaxation, 2 runs (2 atoms): 11 s each on 4 vCPUs (AMD EPYC).", "VASP, rVV10 relaxation in a fixed cell for the elastic constants, 2 runs (2 atoms, 21×21×21 k-mesh, 3 steps): 2.5 to 3.5 min each on 16 vCPUs (AMD EPYC).", "Together these used 97 vCPU-minutes."]}}